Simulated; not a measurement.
{"formula": "Ba2Hf7O16", "space_group": "R-3", "property": "electric field gradients and quadrupole couplings", "method": {"name": "r²SCAN", "program": "dft", "known_error": "In our tests on 74 crystals, 83 quadrupole couplings of various elements lay typically 10% from the measured ones, and within 25% four times in five, though small ones can be far off."}, "notes": ["The gradients are for atoms at rest. Vzz is the tensor's principal value of largest size. A coupling is the size of eQVzz/h, for the isotope's tabulated quadrupole moment Q (Stone, IAEA, INDC(NDS)-0833, 2021). A site's number counts its element's sites in the structure's order.", "Spin–orbit coupling is left out, which can move the gradients at and beside Hf. In our tests it moved some heavy elements' by next to nothing, and Bi's in Bi₂Se₃ by over half.", "The remaining notes are on the crystal's structure and ground state.", "The gap in r²SCAN is typically 20 to 30% too narrow, by our tests."], "values": {"sites": {"Ba": {"Vzz_1e21_V_per_m2": -10.3, "asymmetry": 0.0, "isotope": "137Ba", "quadrupole_coupling_size_MHz": 58.8, "highest_NQR_line_MHz": 29.4}, "Hf1": {"Vzz_1e21_V_per_m2": -3.07, "asymmetry": 0.0, "isotope": "177Hf", "quadrupole_coupling_size_MHz": 250, "highest_NQR_line_MHz": 53.6}, "Hf2": {"Vzz_1e21_V_per_m2": 27.4, "asymmetry": 0.39, "isotope": "177Hf", "quadrupole_coupling_size_MHz": 2233, "highest_NQR_line_MHz": 471}, "O1": {"Vzz_1e21_V_per_m2": -0.073, "asymmetry": 0.0, "Vzz_axis": "along c", "isotope": "17O", "quadrupole_coupling_size_MHz": 0.045, "highest_NQR_line_MHz": 0.014}, "O2": {"Vzz_1e21_V_per_m2": 0.44, "asymmetry": 0.0, "Vzz_axis": "along c", "isotope": "17O", "quadrupole_coupling_size_MHz": 0.274, "highest_NQR_line_MHz": 0.082}, "O3": {"Vzz_1e21_V_per_m2": -1.22, "asymmetry": 0.67, "Vzz_axis": "at 85° to its shortest bond (to Hf)", "isotope": "17O", "quadrupole_coupling_size_MHz": 0.757, "highest_NQR_line_MHz": 0.211}, "O4": {"Vzz_1e21_V_per_m2": -2.08, "asymmetry": 0.57, "Vzz_axis": "at 46° to its shortest bond (to Hf)", "isotope": "17O", "quadrupole_coupling_size_MHz": 1.29, "highest_NQR_line_MHz": 0.366}}}, "structure": {"cell": {"a": 6.437, "c": 27.028}, "sites": [["Ba", "6c", 0, 0, 0.3339], ["Hf", "3a", 0, 0, 0], ["Hf", "18f", 0.0028, 0.3672, 0.8835], ["O", "6c", 0, 0, 0.2337], ["O", "6c", 0, 0, 0.4328], ["O", "18f", 0.0053, 0.2677, 0.9549], ["O", "18f", 0.0126, 0.285, 0.1373]], "relaxed_in": "r²SCAN", "starting_structure": "a calculated one from the Materials Project"}, "ground_state": {"method": "r²SCAN", "program": "dft", "energy_above_hull_meV_per_atom": 46, "magnetic_order": "none"}, "notes_on_the_results": {"notes": ["By Löwdin's projections, O2's p orbital along the axis of Vzz holds 1.67 electrons, and the two across it 1.66 each on average; O3's p orbital along the axis of Vzz holds 1.68 electrons, and the two across it 1.65 each on average; O4's p orbital along the axis of Vzz holds 1.69 electrons, and the two across it 1.67 each on average. These counts move charge from anions to cations, so they compare only between sites with like neighbours, and to about 0.03 electron. In our tests an imbalance of under 0.2 electron followed the gradient poorly."]}, "run_times": {"this_property": ["r²SCAN single point with electric field gradients (25 atoms, 196 k-points): 15 s on 16 vCPUs (AMD EPYC).", "r²SCAN single point (25 atoms, 196 k-points): 20 s on 16 vCPUs (AMD EPYC).", "Together these used 9.3 vCPU-minutes."]}}